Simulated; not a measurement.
{"formula": "SrCu2Se2", "space_group": "Pnma", "property": "orbital make-up of the electronic states", "method": {"name": "r²SCAN, with Löwdin's projections of the states", "program": "our DFT code", "known_error": "In our tests on 61 crystals, our DFT code and VASP agreed within 0.05 eV on a centre and 1 point on a share nine times in ten, but another choice of orbitals often changes a share by 10 to 60% of itself, and typically moves a centre by 0.1 eV, or by 0.3 for an early metal's d and 0.7 for a metal's p."}, "notes": ["Our DFT code projects the states on free atoms' orbitals, made orthogonal by Löwdin's method, and our own script averages over energy, so counts and shares are approximate.", "A shell's centre is the mean energy of the middle 80% of its filled states, over all its element's atoms, and its marks are the means around their 10% and 90% points. Its count includes its share of the bonds, so a formally empty shell has one too.", "Energies are from the valence-band top, and states are counted down to −12 eV, or −17 for Se 4p. A shell may have gaps between its marks, so its centre is a mean and needn't be a level. Weight in a distant band can pull a mark far out, and the centre too.", "The shares of the highest filled and the lowest empty state are means over any states that are degenerate with them. Those within 0.3 eV can differ, since a flatter band nearby can outweigh that state.", "The empty d shell of Sr is projected on for the shares, and not for the counts.", "The d shell of Sr is wide enough to take in part of the neighbours' states, so its weight in the filled states can be too high.", "These states are calculated without spin–orbit coupling, which would split Se 4p.", "The remaining notes are on the crystal's structure and ground state.", "r²SCAN puts Cu's and Ag's filled d levels too high, so such a compound's gap is typically 0.6 to 1.1 eV too narrow, and can close."], "caution": "Some of these results are doubtful; see the notes after them.", "structure": {"cell": {"a": 9.628, "b": 4.058, "c": 10.447}, "sites": [["Sr", "4c", 0.2481, 0.25, 0.187], ["Cu", "4c", 0.4329, 0.25, 0.4565], ["Cu", "4c", 0.4468, 0.25, 0.909], ["Se", "4c", 0.0206, 0.25, 0.8187], ["Se", "4c", 0.1754, 0.25, 0.472]], "relaxed_in": "r²SCAN", "starting_structure": "a calculated one from the Open Quantum Materials Database"}, "values": {"filled_shells": {"Cu 3d": {"electrons_per_atom": 9.8, "centre_eV": -2.41, "lower_mark_eV": -4.1, "upper_mark_eV": -1.2}, "Se 4p": {"electrons_per_atom": 5.1, "centre_eV": -3.83, "lower_mark_eV": -5.8, "upper_mark_eV": -1.0}}, "shares_within_0.3_eV_of_the_valence_band_top_percent": {"Se 4p": 50, "Cu 3d": 45, "Sr 4d": 3, "the rest": 2}, "shares_within_0.3_eV_of_the_conduction_band_bottom_percent": {"Se 4p": 16, "Sr 4d": 10, "Cu 3d": 4, "the rest": 70}, "shares_of_the_highest_filled_state_percent": {"Se 4p": 55, "Cu 3d": 42, "Sr 4d": 2, "the rest": 1}, "shares_of_the_lowest_empty_state_percent": {"Se 4p": 9, "Cu 3d": 3, "Sr 4d": 3, "the rest": 84}}, "ground_state": {"method": "r²SCAN", "program": "our DFT code", "energy_above_hull_meV_per_atom": 35, "magnetic_order": "none"}, "notes_on_the_results": {"notes": ["The rest of the states lies in shells that aren't named, such as most elements' outer s, or in no orbital, as between the atoms. At the conduction-band bottom it is so large that the named shells are a poor description. Most metals' empty p shells aren't projected on, so their neighbours' counts and shares take in part of that weight.", "The remaining notes are on the crystal's structure and ground state.", "Learned potentials relaxed some other structures of this formula and put them higher, and DFT didn't calculate them, so one may still be lower."]}, "run_times": {"this_property": ["Our DFT code, r²SCAN single point with density of states, 2 runs (20 atoms, 63 k-points, 504-point k-mesh for the density of states): 67 to 71 s each on 16 vCPUs (AMD EPYC).", "Of these, the runs added for the analysis of the shells (methods run: r²SCAN) used 19 vCPU-minutes.", "Of these, the runs added for the analysis of the band edges (methods run: r²SCAN) used 18 vCPU-minutes.", "A calculation may also rest on runs that weren't added for it."]}}